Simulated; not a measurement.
{"formula": "YTi2Ge2", "space_group": "I4/mmm", "property": "magnetic ground state among collinear orders", "method": {"name": "r²SCAN", "program": "dft", "known_error": "On metals with no moment on V to Ni or in an f shell in our tests, it told rightly whether a magnet has a net moment or is an antiferromagnet in 4 of 7, gave moments to 7 of 18 that have no magnetic order, and made weak magnets' moments several times too large. Its competing phases and elements may have used any of our builds. Put on one zero, their energies agreed within 0.13 meV per atom in nine of ten, but about one magnetic run in fifty ended in another state."}, "notes": ["The moments are spins alone, and a site's is that within a sphere whose radius is about 0.4 of its atom's shortest bond.", "r²SCAN can give a metal moments that are too large, or that the real one lacks, and can choose the wrong order."], "caution": "Some of these results are doubtful; see the notes after them.", "structure": {"cell": {"a": 4.058, "c": 11.721}, "sites": [["Y", "2a", 0, 0, 0], ["Ti", "4d", 0, 0.5, 0.25], ["Ge", "4e", 0, 0, 0.3932]], "relaxed_in": "r²SCAN", "starting_structure": "a calculated one from the Open Quantum Materials Database"}, "values": {"magnetic_order": "antiferromagnetic", "kind_of_order_is_decided_in_this_method": true, "net_moment_μB_per_formula_unit": 0.0, "site_moments_μB": {"Ti": [0.72, -0.72], "Ge": [0.04, -0.04]}, "list_of_orders": [{"order": "the ground state's order (spins opposed in none of the Ti–Ti pairs at 2.86 Å and all at 5.89 Å)", "energy_meV_per_magnetic_atom": -5.6}, {"order": "spins opposed in none of the Ti–Ti pairs at 2.86 Å and half at 5.89 Å", "energy_meV_per_magnetic_atom": -0.6}, {"order": "parallel spins", "energy_meV_per_magnetic_atom": 0}, {"order": "spins opposed in 1/4 of the Ti–Ti pairs at 2.86 Å and none at 5.89 Å", "energy_meV_per_magnetic_atom": 0.4}]}, "ground_state": {"method": "r²SCAN", "program": "dft", "energy_above_hull_meV_per_atom": 70}, "notes_on_the_results": {"notes": ["By their coarse meshes of k-points, the list's energies can be several meV off.", "Spins are parallel out to 5.74 Å, and opposed in all of the Ti–Ti pairs at 5.86 Å and in none at 6.42 Å. The spins form alternating (001) layers, 5.9 Å apart.", "This is the lowest state found from 11 collinear starts. The list's distances and energies, per Ti, are from rougher runs with fewer k-points, on the structure relaxed from parallel spins. With the two compared states relaxed and with the full k-points, this state lies 6.0 meV per Ti below parallel spins. The list leaves out further states, from +38 up."]}}